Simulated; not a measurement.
{"formula": "K3Au3Bi2", "space_group": "R-3m", "property": "refractive index and optical absorption", "method": {"name": "r²SCAN with spin–orbit coupling, by independent particles, with the shift that would give HSE06's gap without the coupling, and without excitons, local fields or phonons", "program": "dft", "known_error": "In our tests it missed 15 measured gaps of compounds of Tl, Pb or Bi by 0.4 eV on average, mostly too low, and eight refractive indices were 4% too high."}, "notes": ["Each transition is smeared by 0.1 eV, which limits how well an onset is placed.", "The remaining notes are on the crystal's structure and ground state.", "The ground state's two gaps alone don't show whether spin–orbit coupling has inverted the bands.", "Without spin–orbit coupling, the gap in r²SCAN+rVV10 of a compound of Pb, Bi or Po can be far wider than the real one, as it is in PbTe and Bi₂Te₃.", "With spin–orbit coupling a gap in r²SCAN+rVV10 is usually too narrow, unless the bands are inverted, so it needn't be nearer the real one than the gap without."], "structure": {"cell": {"a": 6.153, "c": 21.991}, "sites": [["K", "3a", 0, 0, 0], ["K", "6c", 0, 0, 0.4231], ["Au", "9d", 0.5, 0, 0.5], ["Bi", "6c", 0, 0, 0.2637]], "relaxed_in": "r²SCAN+rVV10", "starting_structure": "a calculated one, made by putting other elements into a structure from the Materials Project or the Crystallography Open Database and relaxing it with the learned potential PET-OMat"}, "values": {"refractive_index_at_long_wavelengths": 3.61, "electronic_permittivity": 13.0, "refractive_index_at_589_nm": 4.51, "refractive_index_at_589_nm_by_polarisation": {"across c": 4.52, "along c": 4.48}, "birefringence_at_long_wavelengths": 0.061, "birefringence_at_589_nm": 0.037, "abbe_number": null, "onset_of_direct_absorption_at_1_per_μm_eV": 0.84, "onset_above_band_gap_eV": 0.07, "onset_of_direct_absorption_at_10_per_μm_eV": 1.59, "direct_absorption_at_589_nm_per_μm": 47, "efficiency_of_an_ideal_solar_cell_0.5_μm_thick_by_direct_absorption_percent": 23.8}, "ground_state": {"method": "r²SCAN+rVV10", "program": "dft", "energy_above_hull_meV_per_atom": 0, "magnetic_order": "none"}, "notes_on_the_results": {"notes": ["Every transition is moved up by 0.23 eV, which without the coupling would make the least direct gap 1.21 eV, as in HSE06. The coupling narrows r²SCAN's least direct gap by 0.43 eV, to 0.55 eV, which the shift makes 0.78 eV. It narrows r²SCAN's band gap by 0.43 eV, and the same change turns the 1.20 eV in HSE06 into 0.77 eV.", "Some polarisation reaches 1 per μm at 0.79 eV, and at 1.53 eV all of them do, a spread of 0.75 eV. By axis, it is first reached at 0.79 eV across c and 1.53 eV along c.", "Up to 8 eV, the mean ε₂, smoothed by 0.1 eV, has a peak of 22 at 2.3 eV.", "Light of 589 nm lies above the direct gap, so the index there is the real part of a complex one, which we haven't tested and which can change fast with the wavelength. The mean index doesn't rise from 656 nm to 486, where it is 4.63 and 2.96, so it has no Abbe number.", "Sunlight (AM1.5G) offers 56.5 mA/cm² above the band gap of 0.77 eV, of which a film 500 nm thick on a mirror, with no reflection at its front, absorbs 53.1. With only the radiative loss of a perfect absorber with that gap, a film's efficiency would be 23.8%.", "Without the coupling, by the same functional and shift, absorption would reach 1 per μm at 1.22 eV, which is 0.02 eV above its band gap of 1.20 eV; the spread between polarisations would be 0.43 eV; at 589 nm the absorption would be 39 per μm and the index 4.43; a film's efficiency would be 31.8%."]}, "run_times": {"this_property": ["r²SCAN single point, 2 runs (8 atoms): 7 s (50 k-points) and 7 s (196 k-points) on 4 vCPUs.", "r²SCAN single point with band energies, 2 runs (8 atoms, 108 k-points): 17 s (bands at 37 k-points) and 18 s (bands at 90 k-points) on 4 vCPUs.", "HSE06 single point with band energies (8 atoms, 108 k-points, bands at 4 k-points): 50 s on 16 vCPUs (AMD EPYC).", "r²SCAN+SOC single point with band energies (8 atoms, 108 k-points, with a search for the band edges over many further k-points): 9 s on 16 vCPUs (AMD EPYC).", "r²SCAN+SOC ground state and band symmetries (8 atoms, 4×4×4 k-mesh): 27 s on 16 vCPUs (Intel Xeon).", "r²SCAN+SOC single point with independent-particle optics (8 atoms, 196 k-points, 5,292-point k-mesh for the optics, 200 bands): 7.0 min on 16 vCPUs (AMD EPYC).", "r²SCAN single point with independent-particle optics (8 atoms, 196 k-points, 5,292-point k-mesh for the optics, 100 bands): 60 s on 16 vCPUs (Intel Xeon).", "r²SCAN single point with independent-particle optics (8 atoms, 196 k-points, 100 bands, k·p interpolation between the k-points): 54 s on 4 vCPUs (Intel Xeon).", "Together these used 2.6 vCPU-hours."]}}